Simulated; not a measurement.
{"formula": "NaBr", "space_group": "Fm-3m", "property": "the optical frequencies, with the atoms that move in each", "method": {"name": "lattice dynamics at Γ, starting from the crystal as relaxed in BEEF-vdW", "program": "VASP 6.6.1", "run_in": "BEEF-vdW", "as_run": ["VASP calculated the vibrations at Γ from displacements in BEEF-vdW, for the relaxed crystal."], "in_general": "The harmonic frequencies at the zone centre of the primitive cell are calculated in the ground state's own method and magnetic order, for a metal or an insulator. They leave out the longitudinal shift, anharmonicity and the rest of the zone, so they can't show that a crystal is stable. Against 15 or more crystals' measurements, r²SCAN's and HSE06's highest frequency was typically 2 or 3% off, more if soft. Our DFT code gives the force constants, or VASP the forces on displaced atoms, from which our own scripts take them. The scripts impose the crystal's symmetry and the acoustic sum rule, and find the modes."}, "notes": ["VASP calculated the vibrations at Γ from displacements in BEEF-vdW, for the relaxed crystal."], "structure": {"cell": {"a": 6.044}, "sites": [["Na", "4a", 0, 0, 0], ["Br", "4b", 0.5, 0.5, 0.5]], "relaxed_in": "BEEF-vdW", "starting_structure": "a measured one from the Crystallography Open Database"}, "values": {"lowest_optical_vibration_at_Γ_in_cm⁻¹": 128, "highest_vibration_at_Γ_without_the_longitudinal_shift_in_cm⁻¹": 128}, "notes_on_the_results": {"notes": ["Optical vibrations at Γ in cm⁻¹: 128 (×3). Its kinetic energy is 78% Na and 22% Br. In a polar crystal these are the transverse frequencies.", "Each element's frequency in cm⁻¹, if one of its atoms moved in every primitive cell, all in step, with the other atoms held, as a root mean square over sites and directions: Na 113 and Br 60. The root mean square of all the frequencies at Γ, with the three acoustic ones as zero, is 90 cm⁻¹."]}, "run_times": {"this_calculation": ["VASP, BEEF-vdW forces in one displaced cell for Γ phonons, 2 runs (2 atoms, 6×6×6 k-mesh): 19 to 23 s each on 16 vCPUs (AMD EPYC)."]}}